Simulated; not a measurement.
{"film": "amorphous In–Zn oxide (In:Zn = 5:1)", "defect": "one added H", "method": "Plane-wave PAW DFT in VASP 6.6.1, with the potentials In_d, Ga_d_GW, Zn, O and H, at 450 eV, in a periodic amorphous cell of about 72 metal atoms, made self-consistent at the one k-point (¼, ¼, ¼). Each run begins with a rough one in PBEsol, which in a charged cell gives a BRMIX warning, as it starts from neutral atoms. Every run is a single point at a structure that r²SCAN relaxed in our DFT code, in a cell that a learned potential had quenched. A defect's structure is a minimum from a search about one site. It needn't be the lowest there, nor its charge the stable one. The cell has one defect for about 100 O, and a uniform background cancels any charge. Its O are matched to the perfect film's by the least movement, which also names any vacant site, and a distance from the defect is from the nearest of that site and its H. r²SCAN and LAK are meta-GGAs, and HSE06 is a screened hybrid. A shift is a core electron's binding energy, as XPS sees it, less its element's mean in the perfect cell. An initial-state shift has no hole, and is that of the depth of r²SCAN's 1s level, for the metals too. A shift with the hole comes from the cost in total energy of taking an electron from one atom's O 1s, In 3d, Ga 2p or Zn 2p shell and out of the cell, while the valence electrons relax, without spin, and the atoms and the other core electrons are held. That cost less the 1s level's depth is set against its mean over eight O, or two atoms of that metal, drawn at random from the perfect cell, and the difference is added to the initial-state shift. A defect's cell is aligned with the perfect one on the levels of the half of the atoms that lie furthest from the defect. The atoms described are any hydroxyl's O, the nearest metal to any H on metal and, where electrons are trapped, the nearby metal or pair of metals whose spheres gain most s electrons in r²SCAN. Beside an H, those must also match the metals that hold the electrons in our DFT code. If that leaves no O or no metal, the most changed one is added, which is that within 4 Å whose 1s level the defect moves most, up or down. In, Ga and Zn count as bonded to O within 2.65, 2.35 and 2.5 Å, and to H within 2.45, 2.2 and 2.25, and H to O within 1.3.", "film's_making": "The film is modelled by 7 cubic, periodic and stoichiometric cells of 174 atoms, with no surface and no hydrogen of their own. A learned potential cooled each from a melt, at 30 K/ps from 1,900 to 700 K, at no pressure. Most compositions were cooled more slowly, but those like this one then tend to crystallise. 1 more of this film's cells was dropped for beginning to crystallise. r²SCAN relaxed the cells to zero pressure, though a cube keeps a shear stress of about 1 GPa, and aged them: it put a vacancy (neutral, and +2) or a proton at each O, or a hydride beside each metal atom, relaxed, undid that and relaxed again, and kept any form that was over 0.04 eV lower with no O–O or metal–metal bond. A wider search can still find lower ones. A sputtered or ALD film isn't made so, and its structure may differ.", "known_errors": "An initial-state shift can have the wrong sign beside a defect: in our first 450 or so defects, r²SCAN's hole added 0.4 to 1.0 eV at a hydroxyl, and took 0.3 to 1.0 eV from a metal with trapped electrons, 0.2 ± 0.1 from a hydride's metal and 0.1 ± 0.2 from an O beside a vacancy. Beside a charged defect that was alone, with no free carriers, the shifts would be roughly 0.2 eV higher for each positive charge and lower for each negative one, which can be 100% of them, and that isn't added. The few drawn atoms leave the zero of the shifts with a hole unsure by about 0.04 eV, or 8% of a shift of 0.5 eV. In five defects' cells, a cutoff of 600 eV or four k-points moved r²SCAN's shifts by at most 0.01 eV, or 2% of their mean size. Between gases, such shifts were within about 5% of those of PySCF with all electrons, though each metal had only two or three gases. No larger cell was tried, and no second code has repeated a film.", "lab_check": "Against hydroxyls' measured O 1s shifts in eight crystalline hydroxides and oxyhydroxides, r²SCAN's were 14% (0.16 eV) off on average, mostly too small, which passes our bar of 25%. LAK's and HSE06's were 12% off. In amorphous InGaZnO₄, ZnGa₂O₄ and ZnAl₂O₄, seven separations of O 1s from a metal's line, less the same in that metal's own oxide, were 92% (0.23 eV) off in r²SCAN, which misses that bar, though the sources themselves scatter by 0.1 to 0.3 eV. The shifts of metal–metal bonds in GaSe and InSe had the right sign and were 33% too small, but are too few for a test. No shift at a vacancy or a hydride was checked.", "series": "XPS shifts: added H atoms in amorphous In–Zn oxide (In:Zn = 5:1)", "cell": {"name": "cell 4, site 76", "atoms_with_no_defect": "In60 Zn12 O102", "side_Å": 13.25, "film's_density_g/cm³": 6.63}, "charge": "+1", "hydrogen_is": "a hydroxyl", "atoms_within_4_Å_of_the_defect_or_described_below,_by_their_numbers_in_this_cell,_xyz_in_Å": "H 174: 0.00 0.00 0.00; O 81: 0.47 -0.74 -0.44; O 87: -1.68 0.84 0.12; In 17: 0.70 -2.18 1.15; In 7: -1.76 0.19 -1.88; In 28: 1.77 0.39 -1.88; O 116: 2.17 1.62 -0.28; In 5: -2.48 -0.93 0.97; O 142: -0.02 0.96 -2.67; O 126: -0.93 -1.29 2.35; O 83: 1.81 -0.74 2.32; In 41: 2.76 1.01 1.64; In 12: 0.12 0.19 3.44; In 54: -1.83 2.73 1.05; O 72: -1.07 -3.34 0.60; O 91: -3.17 -1.29 -1.01; O 105: 2.03 -1.70 -2.53; O 151: -1.18 1.92 2.94; O 76: -1.63 -1.30 -3.36; O 148: 1.54 1.80 3.19", "atoms": [{"line": "O 1s of atom 81", "is": "a hydroxyl's O", "neighbours_(and_how_many_O_each_metal_has)": "In at 2.16 Å (6 O), In at 2.25 Å (5 O); H at 0.981 Å", "from_the_defect_Å": 0.98, "in_the_perfect_film": "In at 2.12 Å (6 O), In at 2.19 Å (5 O), In at 2.27 Å (6 O)", "moved_from_there_Å": 0.45, "initial-state_shift_in_r²SCAN_eV": 0.52, "of_which_the_change_from_the_perfect_film_eV": 1.17, "shift_with_the_hole_eV": {"r²SCAN": 1.29, "LAK": 1.45, "HSE06": 1.28}}, {"line": "In 3d of atom 7", "is": "the most changed metal within 4 Å", "neighbours": "O at 2.06, 2.10, 2.11, 2.15 and 2.22 Å; nearest metal In at 3.14 Å", "from_the_defect_Å": 2.58, "in_the_perfect_film": "O at 2.04, 2.15, 2.18, 2.22, 2.26 and 2.27 Å; nearest metal In at 3.01 Å", "moved_from_there_Å": 0.2, "initial-state_shift_in_r²SCAN_eV": -0.14, "of_which_the_change_from_the_perfect_film_eV": 0.41, "shift_with_the_hole_eV": {"r²SCAN": -0.1, "LAK": -0.11, "HSE06": -0.08}}], "other_atoms_within_4_Å": {"columns": "the atom (and its neighbours), its distance from the defect in Å, its initial-state shift in r²SCAN, and the change in that from the perfect film, in eV", "rows": ["O 87 (In3, was In4) 1.88 -0.10 0.12", "In 17 (6 O) 2.57 -0.24 0.01", "In 28 (5 O) 2.61 -0.03 0.28", "O 116 (In3) 2.72 0.19 0.14", "In 5 (5 O) 2.82 -0.19 0.03", "O 142 (In2Zn) 2.84 -0.31 0.38", "O 126 (In4) 2.84 -0.04 -0.06", "O 83 (In4) 3.03 -0.03 -0.03", "In 41 (5 O) 3.37 0.04 0.09", "In 12 (6 O) 3.45 0.28 0.00", "In 54 (5 O) 3.45 -0.37 0.05", "O 72 (In2Zn, was In2Zn2) 3.56 -0.27 0.07", "O 91 (In3Zn) 3.57 0.28 0.25", "O 105 (In3Zn) 3.66 0.73 0.14", "O 151 (In3Zn) 3.70 0.01 -0.07", "O 76 (In3) 3.96 -0.27 0.24", "O 148 (In4) 3.97 0.12 0.00"]}, "initial-state_shifts_in_r²SCAN_of_the_cell's_101_O_other_than_a_hydroxyl's": {"mean_change_from_the_perfect_film_of_the_11_within_4_Å_eV": 0.11, "greatest_eV": {"here": 0.86, "at_the_same_sites_in_the_perfect_film": 0.88}, "number_over_+0.8_eV": {"here": 2, "at_the_same_sites_in_the_perfect_film": 1}}, "rough_addition_to_the_shifts_beside_the_defect_if_it_were_alone,_with_no_background_or_free_carriers,_as_a_point_charge_in_the_film's_calculated_static_permittivity_eV": 0.16, "mean_seconds_for_one_hole_on_16_vCPUs,_with_the_last_two_starting_from_r²SCAN's_orbitals": {"the start in PBEsol": 238, "r²SCAN": 382, "LAK": 614, "HSE06": 2518}, "run_times": ["r²SCAN ground state, with core levels and field gradients, in VASP, 2 runs (174 to 175 atoms): 573 to 715 s each on 16 vCPUs (AMD EPYC, Intel Xeon).", "single points with a core hole in r²SCAN, then LAK, then HSE06, in VASP, 2 runs (175 atoms): 2,839 to 4,670 s each on 16 vCPUs (Intel Xeon).", "LAK ground state, with core levels and field gradients, in VASP (175 atoms): 792 s on 16 vCPUs (AMD EPYC).", "HSE06 ground state, with core levels and field gradients, in VASP (175 atoms): 3,143 s on 16 vCPUs (Intel Xeon)."]}